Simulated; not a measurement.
{"formula": "Sc7C2Sb3", "space_group": "Cmmm", "property": "Bader charges", "method": {"name": "r²SCAN, with Bader's analysis of the density", "program": "our DFT code", "known_error": "In our tests on over 100 crystals, our DFT code's and VASP's mean charges of an element differed by 0.01 e in the median, and by about 0.3 e at most, in perchlorates, where our DFT code's match a calculation with all the electrons."}, "notes": ["Sites are numbered by element in the order of the structure's list, and are given only where an element's atoms differ by 0.05 e or more.", "A Bader charge is not an oxidation state: in a salt it's usually smaller, and in an alloy it also counts how the atoms share the space.", "Our own script averages the atoms' charges, and gives any maximum of the density on a bond between two like atoms of a non-metal or metalloid to those atoms.", "Electrons between the atoms, as in an electride, count as an atom's unless the density has a maximum there.", "The values leave out spin–orbit coupling.", "The remaining notes are on the crystal's structure and ground state.", "r²SCAN can give a metal moments that are too large, or that the real one lacks, and can choose the wrong order."], "structure": {"cell": {"a": 4.497, "b": 23.415, "c": 4.443}, "sites": [["Sc", "2a", 0, 0, 0], ["Sc", "4i", 0, 0.197, 0], ["Sc", "4i", 0, 0.4036, 0], ["Sc", "4j", 0, 0.0972, 0.5], ["C", "4i", 0, 0.0967, 0], ["Sb", "2c", 0.5, 0, 0.5], ["Sb", "4j", 0, 0.3132, 0.5]], "relaxed_in": "r²SCAN", "starting_structure": "a calculated one from the Alexandria database"}, "values": {"mean_charges_e": {"Sc": 1.48, "C": -2.32, "Sb": -1.89}, "charges_of_unlike_sites_e": {"Sc1": 1.5, "Sc2": 1.37, "Sc3": 1.52, "Sc4": 1.53, "Sb1": -2.04, "Sb2": -1.82}, "mean_basin_volumes_Å3": {"Sc": 12.1, "C": 17.1, "Sb": 38.5}}, "ground_state": {"method": "r²SCAN", "program": "our DFT code", "energy_above_hull_meV_per_atom": 56, "magnetic_order": "antiferromagnetic"}, "run_times": {"this_property": ["Our DFT code, r²SCAN single point with Bader charges (24 atoms, 216 k-points, spin-polarised): 1.7 min on 16 vCPUs (AMD EPYC)."]}}